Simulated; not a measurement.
{"formula": "KNaNdTaO5", "space_group": "P4/nmm", "property": "point defect", "of": {"defect": "Mn on Ta's site"}, "method": {"name": "r²SCAN supercell at one k-point, searched from several starting structures in PBEsol, relaxed in VASP, given its energies by single points in our DFT code, corrected for its size, and set against HSE06's band edges", "program": "VASP 6.6.1 for the supercells' structures, with our DFT code for their energies, our DFT code for the band edges and the permittivity, and pydefect 0.10.1 for the correction", "known_error": "Twenty-nine levels of Ti to Cu, nearly all in tetrahedral semiconductors, were 0.2 eV from measured ones on average, but both in gaps of over 3.5 eV were 0.8 too high; formation energies were 0.5 eV off for Schottky and Frenkel pairs, nearly all in halides, and a like calculation of neutral oxygen vacancies was 0.8 eV off. All those tests but the oxygen vacancies' had VASP's energies for the supercells, and not our DFT code's. The cells weren't relaxed again in our DFT code, which would usually change the energies only slightly. A capture's relaxation and emission peak are more sensitive to that."}, "notes": ["Charges from +2 to −2 were calculated, in a supercell of 72 atoms whose images lie 11.5 Å apart. There, at one mean-value k-point, away from Γ, VASP relaxed 28 defect structures with PBEsol, and then, with r²SCAN, the best at each charge that the defect held. A relaxation stops, often at its first step in the second functional, once it is predicted to gain under 4 meV more in the first or 8 meV in the second, and that gain is counted. One that runs out of steps may have up to 50 meV left. The size correction (after Kumagai and Oba) uses a static permittivity of 11.9 to 12.9 by axis.", "Where Mn has a partly filled d or f shell, its levels are less sure, since r²SCAN misplaces such a shell.", "Only the nearest neighbours are listed, so longer bonds may be left out. In such a compound of Ta, HSE06's gap may be too wide as well as too narrow, and the levels' depths err with it. The edges' error also passes into the formation energies of charged states, and of those with a shallow or localised carrier.", "The remaining notes are on the crystal's structure and ground state.", "Nd is calculated as trivalent, with its 4f electrons held in the core, so their moment and levels are left out. Its PAW file is pslibrary's, regenerated with an added f projector that was set by agreement with VASP.", "The gap in r²SCAN is usually too narrow, but the 4f levels that are left out, above all Pr's and Tb's, can really lie inside a wide gap, and make the real one narrower still.", "The ground state's values with spin–orbit coupling are our DFT code's without it, plus the changes that VASP finds in r²SCAN, since our DFT code can't add it with our PAW files that hold 4f electrons in the core."], "caution": "Some of these results are doubtful; see the notes after them.", "structure": {"origin_choice": 2, "cell": {"a": 5.742, "c": 8.246}, "sites": [["K", "2a", 0.75, 0.25, 0], ["Na", "2c", 0.25, 0.25, 0.2409], ["Nd", "2b", 0.75, 0.25, 0.5], ["Ta", "2c", 0.25, 0.25, 0.7431], ["O", "2c", 0.25, 0.25, 0.9664], ["O", "8j", 0.0201, 0.0201, 0.6726]], "relaxed_in": "r²SCAN", "starting_structure": "a calculated one from the Materials Project"}, "values": {"host_band_gap_eV": 4.97, "stable_charges": [1, 0, -1, -2], "further_charges_may_be_stable": true, "transition_levels": [{"charges": "+1/0", "above_valence_band_eV": 1.23, "below_conduction_band_eV": 3.74}, {"charges": "0/-1", "above_valence_band_eV": 2.06, "below_conduction_band_eV": 2.91}, {"charges": "-1/-2", "above_valence_band_eV": 3.82, "below_conduction_band_eV": 1.15}], "formation_energy_with_fermi_level_at_valence_band_top_eV": {"+1": -0.64, "0": 0.59, "-1": 2.65, "-2": 6.48}, "formation_energy_with_fermi_level_in_mid_gap_eV": 0.17, "growth_for_these_energies": {"favours_the_defect": "most", "chemical_potentials_from_elements_at_0_K_eV": {"Mn": -4.49, "Ta": -9.6}, "in_equilibrium_with": ["O₂ gas at 1000 K and 1 bar", "solid Nd₂O₃ from the Materials Project", "solid Na₂MnO₃ from the Materials Project", "solid Nd₃TaO₇", "solid K₂NaMnO₄ from the Materials Project"]}, "unpaired_electrons": {"+1": 1, "0": 2, "-1": 3, "-2": 4}, "capture_of_a_carrier": {"charge_before": 0, "captures": "electron", "zero_phonon_line_eV": 2.91, "relaxation_energy_eV": 1.2, "mean_phonon_energy_meV": 72, "huang_rhys_factor": 16.7, "classical_barrier_to_nonradiative_capture_eV": 0.62, "emission_peak_if_radiative_eV": 1.72, "emission_width_at_300_K_eV": 0.73}}, "ground_state": {"method": "r²SCAN", "program": "our DFT code", "energy_above_hull_meV_per_atom": 0, "magnetic_order_without_4f_moments": "none"}, "notes_on_the_results": {"notes": ["Aligned by the mean electrostatic potential, HSE06's valence-band top lies 0.72 eV below r²SCAN's, and its conduction-band bottom 0.30 eV above r²SCAN's, whose gap is 3.95 eV with the supercell's settings. These values leave out spin–orbit coupling, which hardly changes the ground state's gap. The 4f electrons of Nd are held in the core, so any band edge, level or trapping that they would bring is left out. Unless it is said below, a deep level stays put while those edges move, so its depth changes by that edge's shift.", "The formation energies and levels are from single points in our DFT code with r²SCAN, at the same k-point, on the structures that VASP relaxed: the perfect cell's and the defect's at charges of +2, +1, 0, −1 and −2. The elements' energies are our DFT code's too, as the chemical potentials are. The structures, the spins, the orbitals that decide which states count and the relaxation that follows a capture are VASP's. So are r²SCAN's own gap and band edges above. Our DFT code holds the 4f electrons of Nd in the core too, with an f projector that was set by agreement with VASP.", "At a charge of +2, with two unpaired electrons and 47% of the atoms' spin on one Mn, it has 5 O at 1.63 to 1.77 Å, where Ta had 5 O at 1.84 to 1.96 Å. At a charge of +1, with one unpaired electron and 83% of the atoms' spin on one Mn, it has 5 O at 1.64 to 1.79 Å, where Ta had 5 O at 1.84 to 1.96 Å. At a charge of 0, with two unpaired electrons and 88% of the atoms' spin on one Mn, it has 5 O at 1.69 to 1.90 Å, where Ta had 5 O at 1.84 to 1.96 Å. At a charge of −1, with three unpaired electrons and 94% of the atoms' spin on one Mn, it has 5 O at 1.77 to 1.90 Å, where Ta had 5 O at 1.84 to 1.96 Å. At a charge of −2, with four unpaired electrons and 93% of the atoms' spin on one Mn, it has 5 O at 1.95 Å, where Ta had 5 O at 1.84 to 1.96 Å.", "At a charge of 0 the defect can capture an electron from the conduction-band bottom, which frees 2.91 eV. The atoms then move, by 2.4 amu^½ Å in mass-weighted distance, and give 1.20 eV to phonons, so the emission peaks at 1.72 eV. Of that relaxation, 0.43 eV is the correction for the cell's size, mostly for the ions' polarisation beyond it. The motion and its forces are only those within the cell. By the forces that set off that motion, the phonons' mean energy is 72 meV, and so the Huang–Rhys factor is 17. That makes the band 0.69 eV wide at half its height in the cold, and 0.73 eV at 300 K. The two states' parabolas cross 0.62 eV up, which is the classical barrier to capture without light. Any error in HSE06's gap passes into these energies. Stiff modes rule the phonons' mean energy, so the Huang–Rhys factor is a lower bound. This isn't the light of a transition within Mn's own d or f shells, which wasn't calculated. In our tests in GaN, this method's emission peaks were 0.15 to 0.9 eV too low.", "At a charge of +2, but for the move of the valence-band top to HSE06's, holes are bound hardly more deeply than in the perfect crystal, if at all, and may lie on the host. So that charge isn't counted. Whether a charge more positive than +1 is stable isn't known, since that turns on an energy that this method can't give.", "These numbers aren't settled, and are only for information. With the Fermi level at the valence-band top, the formation energy came out at −0.87 eV at a charge of +2. Counted from the valence-band top, the runs put the level (+2/+1) at 0.23 eV.", "O₂ is taken as no richer than at 1000 K and 1 bar, and all else is at 0 K. With the Fermi level less than 0.64 eV above the valence-band top, or less than 2.32 eV below the conduction-band bottom, its energy is below zero, so it would form until it had pushed the Fermi level back."]}, "run_times": {"this_property": ["Our DFT code, r²SCAN single point (18 atoms, 36 k-points): 5 s on 4 vCPUs (AMD EPYC).", "Our DFT code, HSE06 single point (18 atoms, 32 k-points): 19 s on 16 vCPUs (AMD EPYC).", "Our DFT code, r²SCAN single point with band energies (18 atoms, 64 k-points, bands at 4 k-points): 15 s on 4 vCPUs (Intel Xeon).", "Our DFT code, r²SCAN DFPT Γ-point phonons, permittivity and Born charges with their ground state (18 atoms, 36 k-points): 2.6 min on 16 vCPUs (AMD EPYC).", "pydefect, finite-size charge corrections, 28 runs: 2 to 4 s each on 4 vCPUs, summing to 59 s.", "Our DFT code, r²SCAN single point, 6 runs (72 atoms, 1 k-point): from 17 s to 3.0 min (spin-polarised, charged cell) on 16 vCPUs (Intel Xeon), summing to 15 min.", "Its runs, timed or not, include those on the perfect crystal, and any on an element, but not those behind its hull of competing phases."]}}